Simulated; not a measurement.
{"formula": "Ag2MgO4", "space_group": "I4_1/a", "property": "elastic stiffness", "method": {"name": "r²SCAN, from the stresses under small strains with the atoms relaxed, at 0 K", "program": "dft", "known_error": "In our tests of r²SCAN on semiconductors and insulators without moments, the bulk modulus was typically 6% from the measured one (167 crystals), and the shear modulus 4%, mostly too high (57)."}, "notes": ["The remaining notes are on the crystal's structure and ground state.", "In our tests on oxides and fluorides of Cu or Ag that is beyond divalent, the gap in r²SCAN was typically 45 to 65% narrower than HSE06's, which may itself be too wide."], "caution": "Some of these results are doubtful; see the notes after them.", "structure": {"origin_choice": 2, "cell": {"a": 5.626, "c": 10.077}, "sites": [["Ag", "8c", 0, 0, 0], ["Mg", "4b", 0, 0.25, 0.625], ["O", "16f", 0.1757, 0.0654, 0.8303]], "relaxed_in": "r²SCAN", "starting_structure": "a calculated one from the Alexandria database"}, "values": {"bulk_modulus_GPa": null, "shear_modulus_GPa": null, "young_modulus_GPa": null, "poisson_ratio": null, "elastically_stable": null, "elastic_constants_GPa": null, "density_g_per_cm3": 6.33}, "ground_state": {"method": "r²SCAN", "program": "dft", "energy_above_hull_meV_per_atom": 88, "magnetic_order": "none"}, "notes_on_the_results": {"notes": ["A strain of about 1% moves atoms by up to 0.21 Å, too far for the stresses to be taken as linear in it, so there are no reliable elastic constants. The crystal is very soft along that motion, or unstable. Atoms of the site Mg move furthest, one of them roughly along c, under the strain ε₃ = +1%, ε₄ = +1.5%, ε₆ = +1.5% (x along a and y in the plane of a and b).", "A linear fit to the stresses all the same gives, in GPa, C₁₁ = 214, C₁₂ = 77.4, C₁₃ = 56.3, C₃₃ = 136, C₄₄ = 40.7, C₆₆ = −14.4, C₁₆ = 36.3 (atoms relaxed under strains of about 1%, x along a and y in the plane of a and b). By those the crystal would be mechanically unstable. These numbers may be far off, and don't count as results."]}, "run_times": {"this_property": ["r²SCAN relaxation in a fixed cell for the elastic constants, 4 runs (14 atoms, 5×5×5 k-mesh): from 13 s to 25 s (both of those: 6 steps) on 16 vCPUs (AMD EPYC), summing to 71 s."]}}